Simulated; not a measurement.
{"formula": "Sr2Pd12Si7", "space_group": "P-6", "property": "band gap", "method": {"name": "HSE06, without phonons or spin–orbit coupling", "program": "dft", "known_error": "In our tests HSE06 closed several narrow gaps, of up to 0.3 eV, and an optical one of 0.75 eV. A zero can also be false where the real crystal has a lower symmetry."}, "structure": {"cell": {"a": 10.025, "c": 3.869}, "sites": [["Sr", "1a", 0, 0, 0], ["Sr", "1d", "1/3", "2/3", 0.5], ["Pd", "3j", 0.1044, 0.3943, 0], ["Pd", "3j", 0.3972, 0.2146, 0], ["Pd", "3k", 0.0488, 0.7689, 0.5], ["Pd", "3k", 0.5351, 0.1013, 0.5], ["Si", "1e", "2/3", "1/3", 0], ["Si", "3j", 0.0664, 0.6208, 0], ["Si", "3k", 0.2682, 0.0413, 0.5]], "relaxed_in": "r²SCAN", "starting_structure": "a calculated one from the Alexandria database"}, "values": {"band_gap_eV": 0.0}, "ground_state": {"method": "r²SCAN", "program": "dft", "energy_above_hull_meV_per_atom": 12, "band_gap_eV": 0.0, "magnetic_order": "none"}, "run_times": {"this_property": ["HSE06 single point with band energies (21 atoms, 63 k-points, bands at 11 k-points): 2.7 min on 16 vCPUs (AMD EPYC)."]}}